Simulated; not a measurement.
{"title": "Ligand's swap with surface hydrogen, on Ge(100)-(2×1), with one H on each dimer atom: MoO₂Cl₂ swaps Cl for the hydrogen of Ge–H", "sort": "ligand's swap with surface hydrogen", "process": "Steps of this sort occur in area-selective deposition. These molecules and this surface are one of many combinations that were calculated for comparison, and need not be a working process.", "equation": "Ge–H* + MoO₂Cl₂ → Ge–Cl* + MoHO₂Cl", "notation": "A star marks what is bound to the surface.", "surface": "Ge(100)-(2×1), with one H on each dimer atom", "molecules": ["MoO₂Cl₂, dichlorodioxomolybdenum"], "series": [{"series": "on several surfaces: MoO₂Cl₂ swaps Cl for the hydrogen of X–H", "what_changes": "the surface", "here": "Ge(100)-(2×1), with one H on each dimer atom"}], "method": {"slab": "The slab was cut from the bulk crystal, with 7 atomic layers and an H-capped back. The lowest 2 layers and their H are held. The cell has r²SCAN+rVV10's own lattice constants. For this record DFT relaxed all but the 32 held atoms of the slab's 80 (Ge₅₆H₂₄), in a periodic cell of 11.31 by 11.31 Å at 90° (1.28 nm²) that is 27.5 Å high.", "dft": "Plane-wave PAW DFT in our DFT code, with a cutoff of 540 eV (around which the plane waves fade out), a 2×2 mesh of k-points shifted from Γ by 0.5 and 0.5 of a step, Gaussian smearing of 0.01 eV and a dipole correction. Each gas is one molecule in a box, at the same cutoff. Structures were converged on r²SCAN+rVV10's own forces, to 0.03 eV/Å unless a doubt says otherwise, by our optimiser, in which a learned potential only chooses the next point. Each energy is then a single point with a search for lower electronic states, magnetic ones included. The values in HSE06-D3(BJ), rev-vdW-DF2 and RPBE are such single points on r²SCAN+rVV10's structures, and not those methods' own minima or saddles. RPBE has no dispersion term, so can put a state that dispersion binds, as it does a large adsorbed molecule, far too high.", "search": "Paths were searched with the potential PET-MAD (PET-MAD-S 1.6, learned from r²SCAN without spin), with D3(BJ) added. From 2 choices of reacting atoms it relaxed 224 poses with the bonds half made, tried to climb from 32 of them to saddles, and drove the bonds from 20 other starts, and found 45 paths, repeats included. A second learned potential made 171 further searches for saddles and relaxed 200 poses of the adsorbed gas. 10 of the lowest paths were then tried in DFT. The record gives one that runs downhill from the gas if there is one, and otherwise the lowest, preferring those without side reactions. Each saddle has a negative curvature in DFT, and was followed down on both sides. A lower path, or another reaction altogether, may exist. Any barrier between the gas and the path's start wasn't searched for in DFT.", "clusters": "A value “on a cluster” is the slab's in HSE06-D3(BJ), plus the named method's less HSE06-D3(BJ)'s on H10Cl2Ge4MoO2, which is cut from each structure around the reacting atoms, with H on its 8 cut bonds. A gas is its own cluster. Those runs are our DFT code's, all-electron and scalar-relativistic, with the functionals in x2c-TZVPPall with added diffuse functions, and with no counterpoise correction. CCSD(T) is on restricted Hartree–Fock orbitals, with a frozen core and frozen natural orbitals, in x2c-TZVPPall, and MP2 adds the step to x2c-QZVPPall with diffuse functions, without extrapolating. Whatever the cluster leaves out, such as most of a molecule's binding by dispersion, stays the hybrid's. As a test of the cut, the change from r²SCAN+rVV10 to HSE06-D3(BJ) in the barrier differs by 0.00 eV between cluster and slab, or 0% of that value.", "zero_point_terms": "They are harmonic, from the vibrations of 11 atoms at and around the reacting bonds, with all the others held. Each is for r²SCAN+rVV10's own states, and needn't suit a method whose value is between others.", "warnings": "The optimiser's points go through the program's interface for dynamics, which can warn of a trajectory's energy whenever the search jumps to an unrelated structure. A real change of electronic state at a given structure shows against its single point, and is then listed as a doubt."}, "known_errors": ["This sort of step hasn't been checked against measurements. Where 17 of our saddles' energies from the gas were set against experiments, mostly for small molecules on silicon and metals, r²SCAN+rVV10 was off by 0.38 eV on average (70% of their mean size), and too low in 16. On the same structures the error was 0.30 eV (55%) in rev-vdW-DF2, 0.28 eV (51%) in RPBE.", "In 97 random steps of this kind, searched with one potential, a second search with twice the tries found a path more than 0.1 eV lower, or one with no barrier, in 16, where barriers averaged 0.9 eV. Three slower ones hadn't ended, and neither search can find a mechanism that wasn't among its routes.", "On our structures, mostly of non-metals, VASP's single points repeated 133 of r²SCAN+rVV10's barriers to 0.008 eV on average (1% of their mean size), and 159 reaction energies to 0.012 eV (1%). A finer k-mesh moved such values by under 0.01 eV on average (under 1%), and by 0.17 eV at most.", "Energies are electronic ones, extrapolated to no smearing, with no zero-point, thermal or entropy terms and no spin–orbit coupling. They hold for this slab and coverage, and the slab's size wasn't varied for this case."], "reacting_bonds": {"site_and_mechanism": "at a GeH bonded to three Ge", "bonds_to_form": ["Ge50–Cl85", "Mo81–H74"], "bonds_to_break": ["Ge50–H74"], "bonds_free_to_break_or_stay": ["Mo81–Cl85"]}, "outcome": "One saddle was found on the path. The path's largest rise is from the adsorbed complex to the products apart.", "values": [{"quantity": "barrier", "definition": "The energy of the saddle less that of the adsorbed complex. The path itself starts 0.05 eV above the latter, and no barrier between those two was calculated.", "eV": {"r²SCAN+rVV10": 0.89, "CCSD(T) on a cluster": 0.96, "HSE06-D3(BJ)": 0.83, "rev-vdW-DF2": 0.76, "RPBE": 0.93, "ωB97M-V on a cluster": 0.93}, "agreement": "The slab's 3 methods with dispersion span 0.13 eV, or 15% of r²SCAN+rVV10's value.", "zero_point_term_to_add_eV": {"r²SCAN+rVV10": -0.02}}, {"quantity": "saddle's energy from the gas", "definition": "The energy of the saddle less that of the reactants apart. It's negative where the saddle lies below the gas's level.", "eV": {"r²SCAN+rVV10": 0.41, "CCSD(T) on a cluster": null, "HSE06-D3(BJ)": 0.16, "rev-vdW-DF2": 0.38, "RPBE": 1.32, "ωB97M-V on a cluster": 0.3}, "agreement": "The slab's 3 methods with dispersion agree on the sign, and span 0.25 eV, or 61% of r²SCAN+rVV10's value. RPBE, without dispersion, has the same sign as r²SCAN+rVV10.", "zero_point_term_to_add_eV": {"r²SCAN+rVV10": 0.0}}, {"quantity": "reverse barrier", "definition": "The energy of the saddle less that of the path's end.", "eV": {"r²SCAN+rVV10": 0.23, "CCSD(T) on a cluster": 0.4, "HSE06-D3(BJ)": 0.29, "rev-vdW-DF2": 0.17, "RPBE": 0.13, "ωB97M-V on a cluster": 0.45}, "agreement": "The slab's 3 methods with dispersion span 0.12 eV, or 52% of r²SCAN+rVV10's value.", "zero_point_term_to_add_eV": {"r²SCAN+rVV10": -0.01}}, {"quantity": "largest rise", "definition": "Each method's own largest rise from one state to a later one, between the reactants and the products, among the states that it calculated. In r²SCAN+rVV10 it's from the adsorbed complex to the products apart.", "eV": {"r²SCAN+rVV10": 1.17, "CCSD(T) on a cluster": null, "HSE06-D3(BJ)": 1.22, "rev-vdW-DF2": 0.99, "RPBE": 1.32, "ωB97M-V on a cluster": 1.1}, "agreement": "The slab's 3 methods with dispersion span 0.23 eV, or 20% of r²SCAN+rVV10's value.", "zero_point_term_to_add_eV": {"r²SCAN+rVV10": -0.04}}, {"quantity": "adsorption energy", "definition": "The energy of the adsorbed complex less that of the reactants apart. It's negative where the gas binds, before it reacts. Only places near the reacting sites were searched.", "eV": {"r²SCAN+rVV10": -0.47, "CCSD(T) on a cluster": null, "HSE06-D3(BJ)": -0.67, "rev-vdW-DF2": -0.38, "RPBE": 0.38, "ωB97M-V on a cluster": -0.63}, "agreement": "The slab's 3 methods with dispersion agree on the sign, and span 0.29 eV, or 62% of r²SCAN+rVV10's value. RPBE, without dispersion, has the opposite sign to r²SCAN+rVV10.", "zero_point_term_to_add_eV": {"r²SCAN+rVV10": 0.02}}, {"quantity": "reaction energy", "definition": "The energy of the products apart less that of the reactants apart. It's negative where the step releases energy. The surface after was relaxed from this path's end, and may not be in its lowest form.", "eV": {"r²SCAN+rVV10": 0.69, "CCSD(T) on a cluster": null, "HSE06-D3(BJ)": 0.54, "rev-vdW-DF2": 0.61, "RPBE": 0.65, "ωB97M-V on a cluster": 0.47}, "agreement": "The slab's 3 methods with dispersion agree on the sign, and span 0.15 eV, or 22% of r²SCAN+rVV10's value. RPBE, without dispersion, has the same sign as r²SCAN+rVV10.", "zero_point_term_to_add_eV": {"r²SCAN+rVV10": -0.02}}, {"quantity": "reaction energy before anything leaves", "definition": "The energy of the path's end less that of the reactants apart.", "eV": {"r²SCAN+rVV10": 0.18, "CCSD(T) on a cluster": null, "HSE06-D3(BJ)": -0.13, "rev-vdW-DF2": 0.21, "RPBE": 1.19, "ωB97M-V on a cluster": -0.15}, "agreement": "The slab's 3 methods with dispersion disagree on the sign, and span 0.34 eV, or 189% of r²SCAN+rVV10's value. RPBE, without dispersion, has the same sign as r²SCAN+rVV10. ωB97M-V on a cluster has the opposite sign to r²SCAN+rVV10.", "zero_point_term_to_add_eV": {"r²SCAN+rVV10": 0.01}}, {"quantity": "desorption energy of what leaves", "definition": "The energy of the products apart less that of the path's end. It includes the surface's relaxation afterwards, and no barrier to it was searched for.", "eV": {"r²SCAN+rVV10": 0.51, "CCSD(T) on a cluster": null, "HSE06-D3(BJ)": 0.67, "rev-vdW-DF2": 0.4, "RPBE": -0.54, "ωB97M-V on a cluster": 0.62}, "agreement": "The slab's 3 methods with dispersion agree on the sign, and span 0.27 eV, or 53% of r²SCAN+rVV10's value. RPBE, without dispersion, has the opposite sign to r²SCAN+rVV10.", "zero_point_term_to_add_eV": {"r²SCAN+rVV10": -0.03}}], "rate_constants": {"about": "log₁₀ of rates in s⁻¹ over one saddle at one site, by harmonic transition-state theory. Each takes its method's energies, and r²SCAN+rVV10's quantum vibrations of the atoms that the zero-point terms cover, with those under 50 cm⁻¹ raised to that. The spread is that of the methods with dispersion. It isn't the whole error, since tunnelling, other paths, anharmonic motion and the other atoms' entropy are left out. None is given where a barrier is too low for the theory, or from a molecule that the method binds by under 3kT. They haven't been checked against measurements, and aren't rates of growth or etching.", "tables": [{"of": "From the gas over the saddle. It's for a free site and an ideal gas at 1 Torr, and holds while adsorbed molecules mostly desorb again. None is given where they would mostly fill the site. The products lie above this saddle, so the whole step can be far slower.", "rates": [{"celsius": 100, "log10_per_second": {"r²SCAN+rVV10": -5.6, "HSE06-D3(BJ)": -2.2, "rev-vdW-DF2": -5.2, "RPBE": -17.8, "ωB97M-V on a cluster": -4.1}, "spread_in_decades": 3.4}, {"celsius": 200, "log10_per_second": {"r²SCAN+rVV10": -4.3, "HSE06-D3(BJ)": -1.6, "rev-vdW-DF2": -3.9, "RPBE": -13.9, "ωB97M-V on a cluster": -3.1}, "spread_in_decades": 2.7}, {"celsius": 300, "log10_per_second": {"r²SCAN+rVV10": -3.4, "HSE06-D3(BJ)": -1.2, "rev-vdW-DF2": -3.1, "RPBE": -11.3, "ωB97M-V on a cluster": -2.4}, "spread_in_decades": 2.2}, {"celsius": 400, "log10_per_second": {"r²SCAN+rVV10": -2.7, "HSE06-D3(BJ)": -0.9, "rev-vdW-DF2": -2.5, "RPBE": -9.5, "ωB97M-V on a cluster": -1.9}, "spread_in_decades": 1.8}]}, {"of": "From the adsorbed complex over the saddle. The molecule can desorb instead, so this doesn't rank gases by how readily they react. The products lie above this saddle, so the whole step can be far slower.", "rates": [{"celsius": 100, "log10_per_second": {"r²SCAN+rVV10": 0.5, "CCSD(T) on a cluster": null, "HSE06-D3(BJ)": 1.2, "rev-vdW-DF2": 2.2, "RPBE": null, "ωB97M-V on a cluster": -0.1}}, {"celsius": 200, "log10_per_second": {"r²SCAN+rVV10": 3.0, "CCSD(T) on a cluster": null, "HSE06-D3(BJ)": 3.6, "rev-vdW-DF2": 4.3, "RPBE": null, "ωB97M-V on a cluster": 2.5}}, {"celsius": 300, "log10_per_second": {"r²SCAN+rVV10": 4.6, "CCSD(T) on a cluster": null, "HSE06-D3(BJ)": 5.1, "rev-vdW-DF2": 5.7, "RPBE": null, "ωB97M-V on a cluster": 4.2}}, {"celsius": 400, "log10_per_second": {"r²SCAN+rVV10": 5.8, "CCSD(T) on a cluster": null, "HSE06-D3(BJ)": 6.2, "rev-vdW-DF2": 6.7, "RPBE": null, "ωB97M-V on a cluster": 5.4}}]}, {"of": "Backwards from the path's end over the saddle. The molecule can desorb instead, so this doesn't rank gases by how readily they react.", "rates": [{"celsius": 100, "log10_per_second": {"r²SCAN+rVV10": 9.3, "CCSD(T) on a cluster": null, "HSE06-D3(BJ)": 8.4, "rev-vdW-DF2": 10.1, "RPBE": null, "ωB97M-V on a cluster": 6.3}}, {"celsius": 200, "log10_per_second": {"r²SCAN+rVV10": 9.9, "CCSD(T) on a cluster": null, "HSE06-D3(BJ)": 9.2, "rev-vdW-DF2": 10.5, "RPBE": null, "ωB97M-V on a cluster": 7.5}}, {"celsius": 300, "log10_per_second": {"r²SCAN+rVV10": 10.3, "CCSD(T) on a cluster": null, "HSE06-D3(BJ)": 9.8, "rev-vdW-DF2": 10.8, "RPBE": null, "ωB97M-V on a cluster": 8.4}}, {"celsius": 400, "log10_per_second": {"r²SCAN+rVV10": 10.6, "CCSD(T) on a cluster": null, "HSE06-D3(BJ)": 10.1, "rev-vdW-DF2": 11.0, "RPBE": null, "ωB97M-V on a cluster": 8.9}}]}]}, "notes": ["A separate search over sites and conformers found no product of this equation alone that lies more than 0.05 eV below this path's.", "CCSD(T) on a cluster gave no energy for the arriving gas and the leaving gas. Its T₁ diagnostic of 0.025 is too large for one reference to be trusted."], "states": {"about": "All of these are r²SCAN+rVV10's, unless a key names another method. An atom's number is its place in the cell, and a bonded neighbour is any atom within about 1.3 times the sum of the covalent radii, which at a saddle can be a mere contact. Energies count from the surface before the step, with any arriving gas far away. An imaginary wavenumber is from DFT's curvature along a direction that the optimiser's model gave, so its size is a lower limit. Stiff vibrations are the harmonic ones above 1300 cm⁻¹, of the atoms around the reacting bonds alone. Bader's charges are left out where their basins were doubtful, and on a slab with covalent bonds between like atoms, where their signs can mislead. Löwdin's are on another scale, and are too positive by the electrons that their orbitals miss, as their mean shows. A slab's gap and edges are those of the whole thin slab at its k-points, surface states and underside included, so they aren't the material's own. Those points omit Γ, so they can overstate even the slab's gap, and serve only to compare states. Where a molecule has no bound empty level, its LUMO is a state of its box. The dipole is the whole cell's, and is positive where its positive end is on top.", "in_order": [{"state": "the surface before the step", "is": "a minimum", "lengths_Å": {"Ge50–H74": 1.54}, "stiff_vibrations_per_cm": [2048, 2056], "bonded_neighbours_Å": {"Ge50": "H74 1.54, Ge42 2.45, Ge47 2.45, Ge53 2.50", "H74": "Ge50 1.54"}, "loewdin_charges_e": {"Ge50": 0.1, "H74": -0.02, "mean of all atoms": 0.03}, "gap_eV": {"r²SCAN+rVV10": 1.39, "HSE06-D3(BJ)": 1.79}, "band_edges_from_the_vacuum_eV": {"r²SCAN+rVV10": {"highest_filled": -4.93, "lowest_empty": -3.54}, "HSE06-D3(BJ)": {"highest_filled": -5.11, "lowest_empty": -3.32}}, "dipole_e_Å": -0.01}, {"state": "the arriving gas", "is": "a molecule of MoO₂Cl₂", "lengths_Å": {"Mo81–Cl85": 2.25}, "bonded_neighbours_Å": {"Mo81": "O82 1.68, O83 1.68, Cl85 2.25, Cl84 2.25", "Cl85": "Mo81 2.25"}, "loewdin_charges_e": {"Mo81": 1.56, "Cl85": -0.27, "mean of all atoms": 0.04}, "homo_lumo_gap_eV": {"r²SCAN+rVV10": 4.18, "HSE06-D3(BJ)": 5.28}}, {"state": "the adsorbed complex", "is": "a minimum off the path, the lowest that was found with the gas whole, which may lie at another site", "energy_eV": -0.47, "lengths_Å": {"Mo81–Cl85": 2.26, "Mo81–H75": 2.7, "Mo81–H74": 2.9}, "stiff_vibrations_per_cm": [2052, 2063], "bonded_neighbours_Å": {"H74": "Ge50 1.54", "H75": "Ge51 1.54", "Mo81": "O83 1.67, O82 1.69, Cl84 2.25, Cl85 2.26", "Cl85": "Mo81 2.26"}, "loewdin_charges_e": {"H74": -0.05, "H75": -0.08, "Mo81": 1.54, "Cl85": -0.27, "mean of all atoms": 0.03}, "gap_eV": {"r²SCAN+rVV10": 0.5, "HSE06-D3(BJ)": 0.93}, "dipole_e_Å": -0.05}, {"state": "the path's start", "is": "a minimum", "energy_eV": -0.43, "lengths_Å": {"Ge50–Cl85": 4.41, "Mo81–H74": 2.9, "Ge50–H74": 1.54, "Mo81–Cl85": 2.25}}, {"state": "the saddle", "is": "a saddle", "energy_eV": 0.41, "lengths_Å": {"Ge50–Cl85": 2.56, "Mo81–H74": 1.79, "Ge50–H74": 1.92, "Mo81–Cl85": 2.49}, "angles_deg": {"H74–Ge50–Cl85": 66, "Mo81–Cl85–Ge50": 84, "Ge50–H74–Mo81": 132, "Cl85–Mo81–H74": 69}, "imaginary_wavenumber_per_cm": 84, "stiff_vibrations_per_cm": [1509, 2071], "bonded_neighbours_Å": {"Ge50": "H74 1.92, Ge42 2.45, Ge47 2.48, Ge53 2.53, Cl85 2.56", "H74": "Mo81 1.79, Ge50 1.92", "Mo81": "O82 1.68, O83 1.70, H74 1.79, Cl84 2.30, Cl85 2.49", "Cl85": "Mo81 2.49, Ge50 2.56"}, "loewdin_charges_e": {"Ge50": 0.26, "H74": -0.17, "Mo81": 1.47, "Cl85": -0.29, "mean of all atoms": 0.03}, "gap_eV": {"r²SCAN+rVV10": 1.09, "HSE06-D3(BJ)": 1.49}, "dipole_e_Å": -0.5}, {"state": "the path's end", "is": "a minimum", "energy_eV": 0.18, "lengths_Å": {"Ge50–Cl85": 2.31, "Mo81–H74": 1.73, "Ge50–H74": 3.01, "Mo81–Cl85": 2.62}, "stiff_vibrations_per_cm": [1833, 2073], "bonded_neighbours_Å": {"Ge50": "Cl85 2.31, Ge47 2.45, Ge42 2.45, Ge53 2.49", "H74": "Mo81 1.73", "Mo81": "O82 1.68, O83 1.70, H74 1.73, Cl84 2.32, Cl85 2.62", "Cl85": "Ge50 2.31, Mo81 2.62"}, "loewdin_charges_e": {"Ge50": 0.25, "H74": -0.21, "Mo81": 1.45, "Cl85": -0.21, "mean of all atoms": 0.03}, "gap_eV": {"r²SCAN+rVV10": 1.39, "HSE06-D3(BJ)": 1.79}, "dipole_e_Å": -0.53}, {"state": "the surface after the step", "is": "a minimum", "lengths_Å": {"Ge50–Cl85": 2.19}, "stiff_vibrations_per_cm": [2065], "bonded_neighbours_Å": {"Ge50": "Cl85 2.19, Ge42 2.45, Ge47 2.45, Ge53 2.51", "Cl85": "Ge50 2.19"}, "loewdin_charges_e": {"Ge50": 0.31, "Cl85": -0.27, "mean of all atoms": 0.03}, "gap_eV": {"r²SCAN+rVV10": 1.4, "HSE06-D3(BJ)": 1.79}, "band_edges_from_the_vacuum_eV": {"r²SCAN+rVV10": {"highest_filled": -5.23, "lowest_empty": -3.83}, "HSE06-D3(BJ)": {"highest_filled": -5.42, "lowest_empty": -3.63}}, "dipole_e_Å": -0.23}, {"state": "the leaving gas", "is": "a molecule of MoHO₂Cl", "lengths_Å": {"Mo81–H74": 1.71}, "stiff_vibrations_per_cm": [1936], "bonded_neighbours_Å": {"H74": "Mo81 1.71", "Mo81": "O83 1.68, O82 1.68, H74 1.71, Cl84 2.25"}, "loewdin_charges_e": {"H74": -0.2, "Mo81": 1.5, "mean of all atoms": 0.04}, "homo_lumo_gap_eV": {"r²SCAN+rVV10": 4.02, "HSE06-D3(BJ)": 5.19}}]}, "structures": {"about": "Positions in Å of the reacting groups and the atoms that hold them, with the vacuum along +z. The slab is periodic in its plane, so two bonded atoms may be printed a cell apart. The minima and saddles are r²SCAN+rVV10's.", "the path's start": "Ge42 7.15 6.99 14.01; Ge47 9.99 9.82 14.00; Ge50 9.04 7.93 15.24; Ge53 10.80 6.17 15.25; H74 8.70 8.29 16.70; Mo81 6.23 8.96 18.07; O82 7.38 10.18 18.05; O83 5.82 8.61 16.47; Cl84 4.41 9.65 19.18; Cl85 7.04 7.12 19.09", "the saddle": "Ge42 7.12 6.95 13.99; Ge47 10.01 9.85 14.02; Ge50 9.05 7.88 15.18; Ge53 10.87 6.12 15.21; H74 8.00 9.14 16.18; Mo81 6.91 8.93 17.59; O82 7.15 10.54 18.04; O83 5.60 8.82 16.51; Cl84 6.28 7.78 19.47; Cl85 8.79 7.30 17.66", "the path's end": "Ge42 7.11 6.94 14.02; Ge47 9.99 9.87 14.00; Ge50 9.10 7.87 15.11; Ge53 10.86 6.11 15.21; H74 7.02 9.60 16.43; Mo81 6.23 8.60 17.60; O82 5.51 9.87 18.41; O83 5.13 7.95 16.48; Cl84 6.58 6.99 19.22; Cl85 8.81 8.13 17.39"}, "run_times": ["search for the step's paths with the learned potential PET-MAD and D3(BJ) (85 atoms): 869 s on 16 vCPUs (AMD EPYC).", "first guesses at the step's saddles with the learned potential PET-MAD and D3(BJ) (85 atoms): 138 s on 16 vCPUs (AMD EPYC).", "searches for saddles and their ends with a learned potential, and not DFT, 3 runs (85 atoms): 25 to 71 s each on one shared H100.", "turning groups about their bonds, with no energies: 1 s on 4 vCPUs (AMD EPYC).", "relaxations with a learned potential, and not DFT, 2 runs (80 to 85 atoms): 10 to 44 s each on one shared H100.", "checks of the proposed structures with the learned potential PET-MAD and D3(BJ), 2 runs (85 atoms): 36 to 83 s each on 8 vCPUs (AMD EPYC, Intel Xeon).", "r²SCAN+rVV10 relaxation in our DFT code, with the learned potential PET-MAD choosing the steps, 8 runs (80 to 85 atoms): 74 to 238 s each on 16 vCPUs (AMD EPYC, AMD EPYC 9755, Intel Xeon).", "r²SCAN+rVV10 single point in our DFT code, with a search for lower electronic states, 11 runs (80 to 85 atoms): 96 to 1,143 s each on 16 vCPUs (AMD EPYC, Intel Xeon, Intel Xeon Platinum 8259CL).", "r²SCAN+rVV10 relaxation of a molecule in our DFT code, with the learned potential PET-MAD choosing the steps, 2 runs (5 atoms): 17 to 98 s each on 8 vCPUs (AMD EPYC, Intel Xeon).", "r²SCAN+rVV10 single point of a molecule in our DFT code, with a search for lower electronic states, 2 runs (5 atoms): 25 to 148 s each on 8 vCPUs (AMD EPYC, Intel Xeon).", "r²SCAN+rVV10 search for saddles and their ends in our DFT code, with the learned potential PET-MAD choosing the steps (85 atoms): 2,999 s on 16 vCPUs (AMD EPYC).", "search for the lowest product with the learned potential PET-MAD and D3(BJ) (85 atoms): 102 s on 16 vCPUs (AMD EPYC).", "rev-vdW-DF2 single point of a molecule in our DFT code, with a search for lower electronic states, 2 runs (5 atoms): 18 to 42 s each on 8 vCPUs (AMD EPYC, AMD EPYC 9755).", "RPBE single point of a molecule in our DFT code, with a search for lower electronic states, 2 runs (5 atoms): 9 to 22 s each on 8 vCPUs (AMD EPYC, AMD EPYC 9755).", "HSE06-D3(BJ) single point of a molecule in our DFT code, with a search for lower electronic states, 2 runs (5 atoms): 19 to 58 s each on 8 vCPUs (AMD EPYC, AMD EPYC 9755).", "rev-vdW-DF2 single point in our DFT code, with a search for lower electronic states (80 atoms): 112 s on 16 vCPUs (AMD EPYC).", "RPBE single point in our DFT code, with a search for lower electronic states (80 atoms): 103 s on 16 vCPUs (AMD EPYC).", "HSE06-D3(BJ) single point in our DFT code, with a search for lower electronic states (80 atoms): 24 s on one H200.", "rev-vdW-DF2 single points on 4 structures in our DFT code, with a search for lower electronic states (85 atoms): 962 s on 16 vCPUs (Intel Xeon).", "RPBE single points on 4 structures in our DFT code, with a search for lower electronic states (85 atoms): 512 s on 16 vCPUs (AMD EPYC).", "HSE06-D3(BJ) single points on 4 structures in our DFT code, with a search for lower electronic states (85 atoms): 3,053 s on 16 vCPUs (AMD EPYC).", "r²SCAN+rVV10 force constants by finite differences in our DFT code, 5 runs (80 to 85 atoms): 523 to 4,478 s each on 16 vCPUs (AMD EPYC, Intel Xeon).", "r²SCAN+rVV10 force constants by finite differences in our DFT code, 2 runs (5 atoms): 70 to 194 s each on 8 vCPUs (AMD EPYC, AMD EPYC 9755).", "single points of a molecule or a capped cluster in HSE06-D3(BJ), ωB97M-V, r²SCAN+rVV10, in a triple-zeta basis, in our DFT code, 7 runs (5 to 19 atoms): 8 to 88 s each on 8 vCPUs (AMD EPYC, AMD EPYC 9755).", "CCSD(T) of a molecule or a capped cluster in a triple-zeta basis, with MP2 in a quadruple-zeta one, in our DFT code, 3 runs (5 to 14 atoms): 16 to 155 s each on 16 vCPUs (AMD EPYC, Intel Xeon).", "CCSD(T) of a molecule or a capped cluster in a triple-zeta basis, with MP2 in a quadruple-zeta one, in our DFT code, 3 runs (19 atoms): 151 to 348 s each on 32 vCPUs (AMD EPYC, AMD EPYC 9755).", "CCSD(T) of a molecule or a capped cluster in a triple-zeta basis, with MP2 in a quadruple-zeta one, in our DFT code (5 atoms): 38 s on 8 vCPUs (AMD EPYC 9755)."]}